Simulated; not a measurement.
{"formula": "BaZn2P2", "space_group": "I4/mmm", "property": "electronic permittivity and Born charges", "method": {"name": "HSE06 perturbation theory, with the ions held, on the structure from r²SCAN", "program": "dft", "known_error": "In our tests of HSE06 on 19 crystals without moments, the electronic permittivity was typically 2% from the measured one, and at worst 35% too low."}, "notes": ["The indices and the reflectance, at normal incidence, hold well below the gap and above the vibrations, and the polarisability is by Clausius and Mossotti's relation. A single permittivity is a mean over directions, and the single index and the reflectance follow from the mean electronic permittivity. The principal indices are listed lowest first, and the birefringence is their spread.", "Tensors have x along a and y in the plane of a and b, and a Born tensor is that of the atom at its site's listed position, with a row for each direction of the field.", "The structure's stability wasn't tested in HSE06.", "The remaining notes are on the crystal's structure and ground state.", "A real form can lie above another if it is made at high pressure or temperature. DFT can also misrank two forms, as r²SCAN puts rutile above anatase, and hcp Co above bcc."], "caution": "Some of these results are doubtful; see the notes after them.", "structure": {"cell": {"a": 4.002, "c": 13.279}, "sites": [["Ba", "2a", 0, 0, 0], ["Zn", "4d", 0, 0.5, 0.25], ["P", "4e", 0, 0, 0.3586]], "relaxed_in": "r²SCAN", "starting_structure": "a measured one from the Crystallography Open Database"}, "values": {"electronic_permittivity": 9.72, "refractive_index": 3.12, "principal_refractive_indices": [2.991, 3.18, 3.18], "birefringence": 0.189, "reflectance_below_the_gap": 0.265, "electronic_polarisability_Å3_per_formula_unit": 18.9, "electronic_permittivity_tensor": [[10.1, 0, 0], [0, 10.1, 0], [0, 0, 8.95]], "born_charges_e": [{"site": "Ba", "mean": 3.45, "tensor": [[3.14, 0, 0], [0, 3.14, 0], [0, 0, 4.07]]}, {"site": "Zn", "mean": 1.69, "tensor": [[2.09, 0, 0], [0, 2.09, 0], [0, 0, 0.88]]}, {"site": "P", "mean": -3.41, "tensor": [[-3.66, 0, 0], [0, -3.66, 0], [0, 0, -2.91]]}]}, "ground_state": {"method": "r²SCAN", "program": "dft", "energy_above_hull_meV_per_atom": 25, "magnetic_order": "none"}, "notes_on_the_results": {"notes": ["Where the gap without exact exchange is narrow or closed, as it is here, HSE06's electronic permittivity can be far off.", "The remaining notes are on the crystal's structure and ground state.", "The crystal lies 25 meV per atom above another structure of this formula, one built by analogy with a form of BaZn₂As₂, in space group Pnma.", "In r²SCAN, a gap as narrow as this crystal's is often half the real one, or less."]}, "run_times": {"this_property": ["HSE06 single point (5 atoms, 72 k-points): 9 s on 16 vCPUs (AMD EPYC).", "HSE06 DFPT permittivity and Born charges with their ground state (5 atoms, 72 k-points, 864-point non-uniform k-mesh for the field's response in a reduced basis, 18-point k-mesh for the exact exchange in that response): 3.5 min on 32 vCPUs (AMD EPYC).", "Together these used 1.9 vCPU-hours."]}}